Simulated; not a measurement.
{"formula": "LaTeCl", "space_group": "Pnma", "property": "Bader charges", "method": {"name": "r²SCAN+rVV10, with Bader's analysis of the density", "program": "our DFT code", "known_error": "In our tests on over 100 crystals, our DFT code's and VASP's mean charges of an element differed by 0.01 e in the median, and by about 0.3 e at most, in perchlorates, where our DFT code's match a calculation with all the electrons."}, "notes": ["A Bader charge is not an oxidation state: in a salt it's usually smaller, and in an alloy it also counts how the atoms share the space.", "Our own script averages the atoms' charges, and gives any maximum of the density on a bond between two like atoms of a non-metal or metalloid to those atoms.", "The values leave out spin–orbit coupling.", "The remaining notes are on the crystal's structure and ground state.", "The gap in r²SCAN+rVV10 is typically 20 to 30% too narrow, by our tests.", "With spin–orbit coupling a gap in r²SCAN+rVV10 is usually too narrow, so it needn't be nearer the real one than the gap without."], "values": {"mean_charges_e": {"La": 1.88, "Te": -1.1, "Cl": -0.78}, "mean_basin_volumes_Å3": {"La": 21.5, "Te": 38.8, "Cl": 24.4}}, "structure": {"cell": {"a": 7.963, "b": 4.523, "c": 9.409}, "sites": [["La", "4c", 0.2379, 0.25, 0.1311], ["Te", "4c", 0.4621, 0.25, 0.8311], ["Cl", "4c", 0.3649, 0.25, 0.4404]], "relaxed_in": "r²SCAN+rVV10", "starting_structure": "a calculated one from the Materials Project"}, "ground_state": {"method": "r²SCAN+rVV10", "program": "our DFT code", "energy_above_hull_meV_per_atom": 0, "magnetic_order": "none"}, "run_times": {"this_property": ["Our DFT code, r²SCAN+rVV10 single point with Bader charges (12 atoms, 108 k-points): 34 s on 4 vCPUs (AMD EPYC)."]}}